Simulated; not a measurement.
{"formula": "LaYBiAs", "space_group": "R3m", "property": "Bader charges", "method": {"name": "r²SCAN+rVV10, with Bader's analysis of the density", "program": "our DFT code", "known_error": "In our tests on over 100 crystals, our DFT code's and VASP's mean charges of an element differed by 0.01 e in the median, and by about 0.3 e at most, in perchlorates, where our DFT code's match a calculation with all the electrons."}, "notes": ["A Bader charge is not an oxidation state: in a salt it's usually smaller, and in an alloy it also counts how the atoms share the space.", "Our own script averages the atoms' charges, and gives any maximum of the density on a bond between two like atoms of a non-metal or metalloid to those atoms.", "Electrons between the atoms, as in an electride, count as an atom's unless the density has a maximum there.", "The values leave out spin–orbit coupling."], "values": {"mean_charges_e": {"La": 1.59, "Y": 1.76, "Bi": -1.57, "As": -1.79}, "mean_basin_volumes_Å3": {"La": 23.5, "Y": 16.9, "Bi": 43.6, "As": 36.3}}, "structure": {"cell": {"a": 4.383, "c": 21.698}, "sites": [["La", "3a", 0, 0, 0], ["Y", "3a", 0, 0, 0.4865], ["Bi", "3a", 0, 0, 0.2385], ["As", "3a", 0, 0, 0.7469]], "relaxed_in": "r²SCAN+rVV10", "starting_structure": "a calculated one from the Alexandria database"}, "ground_state": {"method": "r²SCAN+rVV10", "program": "our DFT code", "energy_above_hull_meV_per_atom": 75, "magnetic_order": "none"}, "notes_on_the_results": {"notes": ["The remaining notes are on the crystal's structure and ground state.", "Spin–orbit coupling takes the ground state's density of states at the Fermi level from 0.11 to 0.15 per eV per atom."]}, "run_times": {"this_property": ["Our DFT code, r²SCAN+rVV10 single point with Bader charges (4 atoms, 2,025 k-points): 38 s on 4 vCPUs (AMD EPYC)."]}}